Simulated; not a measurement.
{"material": "amorphous Si₃₆N₃₄H₃₀ at 2.530 g/cm³", "family": "covalent amorphous films", "design": {"base": "Si", "second": "N", "second_percent": 34, "third": "H", "third_percent": 30, "fourth": null, "fourth_percent": 0, "packing": 98}, "nominal_atomic_percent": {"H": 30.0, "N": 34.0, "Si": 36.0}, "method": "One cell of this glass, which learned potentials quenched from the melt and DFT then relaxed. One cell's values scatter about the glass's. Springs hindered gas molecules from forming while it was hot, and where there is Si they also hinder any O from bonding to C or H. The density is an input. So fast a quench leaves far more dangling bonds than a real film has, and the composition may really crystallise or unmix. VASP then calculated the cells in r²SCAN+rVV10 at one k-point, without spin. A cell counts as relaxed if no force is over 0.15 eV/Å. A learned potential proposes how the ions follow a strain or a field, and directions in which it slides are pinned. That can leave one cell's modulus a fifth too high. The moduli are Voigt's averages, an upper bound. Neighbours are counted within 0.4 Å of the sum of their covalent radii but not across four-membered rings, and their means are over the atoms other than hydrogen. The mean bond length averages each kind of bond's median, and leaves out bonds to hydrogen. The formation energy is from the elements' crystals and molecules, whose runs had their own cutoff and k-meshes, with no correction. The electrons' responses are plain r²SCAN's. The spectrum is of independent electrons on a finer mesh, with the empty bands raised by HSE06's shift. The index is at 633 nm, from ε∞ in a finite field, with that spectrum's dispersion. A defect's absorption can pull a cell's index below √ε∞.", "check_against_measurements": {"summary": "Against measurements on deposited films, at their measured densities, this method's mean error, and its root-mean-square error in a change, were: Young's modulus 15% high and 31% (9 cases, and 4 with no value); index 31% high and 76% (10 cases, and 7 with no value); dielectric constant κ 4% low and 23% (13 cases, and 1 with no value). Over amorphous materials of all sorts, they were 1% high and 2% for 50 bond lengths, and 1% high and 13% for 53 coordination numbers. The index did no better than predicting no change. No formation energy or thermal conductivity was compared.", "properties": {"Young's modulus": {"bar": "missed, with an error in a change of 31%, against a bar of 22% and 143% for predicting no change", "least_change_taken_as_resolved": "37%"}, "dielectric constant κ": {"bar": "missed, with an error in a change of 23%, against a bar of 15% and 40% for predicting no change", "least_change_taken_as_resolved": "27%"}, "mean bond length": {"bar": "missed, with an error in a change of 2.7% among films, against a bar of 2% and 22% for predicting no change", "least_change_taken_as_resolved": "4%"}, "mean coordination number": {"bar": "missed, with an error in a change of 13% (15% among films), against a bar of 10% and 69% for predicting no change", "least_change_taken_as_resolved": "17%"}}, "failed": {"refractive index": "an error in a change of 76%, against a bar of 3.5% and 18% for predicting no change"}}, "atoms_in_the_cell": {"H": 38, "N": 42, "Si": 45}, "density_g_per_cm3": 2.53, "youngs_modulus_gpa": 143.87, "mean_coordination": 3.54, "mean_bond_length_angstrom": 1.775, "formation_energy_ev_per_atom": -0.578, "pressure_gpa": 3.819, "static_dielectric_constant": 8.037, "refractive_index": 2.174, "bulk_modulus_gpa": 103.797, "shear_modulus_gpa": 56.687, "electronic_dielectric_constant": 4.437, "hse06_gap_between_levels_at_gamma_ev": 2.683, "failures": [], "structure_from_the_learned_potential": {"cubic_cell_side_angstrom": 10.746, "positions_angstrom": {"H": [[2.247, 6.664, 5.123], [8.191, 8.783, 5.682], [6.303, 5.605, 0.597], [5.738, 1.731, 2.728], [9.745, 9.934, 1.818], [9.806, 7.202, 2.092], [9.837, 8.245, 4.151], [3.641, 9.117, 6.24], [10.065, 3.285, 3.313], [6.44, 5.211, 3.977], [4.966, 6.613, 2.702], [2.208, 4.406, 0.641], [9.059, 5.528, 2.771], [4.802, 6.779, 5.072], [1.432, 10.566, 1.674], [4.253, 0.825, 6.788], [4.517, 1.944, 5.155], [8.704, 10.499, 5.653], [0.215, 10.302, 3.584], [5.132, 10.168, 6.674], [9.605, 8.405, 6.428], [7.267, 9.641, 7.186], [9.455, 9.31, 10.736], [1.355, 1.817, 1.673], [8.38, 6.049, 0.694], [10.547, 10.7, 6.794], [2.118, 4.59, 2.344], [5.028, 10.077, 4.879], [0.584, 5.646, 3.171], [10.322, 4.711, 1.149], [3.209, 0.639, 2.724], [4.926, 0.095, 0.914], [3.71, 7.835, 4.253], [10.245, 5.93, 5.087], [7.455, 10.716, 1.799], [2.9, 9.855, 4.075], [2.929, 6.316, 2.357], [0.368, 2.764, 10.657]], "N": [[3.741, 2.331, 5.691], [1.165, 0.564, 9.813], [7.026, 1.704, 5.659], [3.65, 6.939, 7.347], [1.345, 8.138, 2.852], [5.265, 4.738, 6.513], [5.923, 9.848, 9.401], [1.488, 1.895, 7.23], [7.968, 3.563, 7.346], [6.471, 7.344, 6.799], [1.205, 8.598, 0.092], [8.77, 3.848, 10.06], [9.016, 1.037, 3.498], [6.663, 5.389, 8.769], [0.826, 6.852, 7.266], [9.135, 1.372, 0.524], [7.811, 7.839, 9.385], [8.896, 6.223, 7.297], [7.685, 3.39, 1.99], [2.474, 6.33, 9.795], [10.741, 9.117, 8.524], [1.11, 9.075, 5.664], [8.279, 4.274, 4.794], [10.612, 4.262, 7.829], [4.952, 0.242, 7.263], [4.474, 4.269, 9.958], [2.125, 3.376, 9.144], [9.791, 1.8, 8.587], [9.818, 2.2, 5.801], [3.799, 4.695, 4.245], [6.642, 8.175, 3.84], [4.842, 4.068, 2.091], [3.552, 8.868, 1.812], [5.724, 2.637, 8.166], [1.27, 1.688, 4.288], [6.342, 8.552, 1.134], [3.874, 1.262, 9.537], [3.077, 9.259, 8.99], [6.299, 2.381, 0.184], [5.027, 7.231, 9.817], [10.421, 6.227, 9.778], [2.367, 4.567, 6.571]], "Si": [[9.437, 5.262, 0.076], [3.115, 7.642, 2.951], [5.589, 5.598, 10.071], [8.019, 2.725, 0.392], [1.05, 6.86, 10.644], [9.234, 3.422, 8.466], [8.245, 2.93, 5.826], [3.55, 7.477, 8.986], [6.301, 8.358, 10.168], [6.477, 1.341, 7.318], [1.898, 9.212, 1.505], [2.623, 9.886, 5.526], [1.366, 9.601, 9.473], [2.279, 1.693, 9.111], [4.403, 10.433, 8.939], [5.062, 6.483, 6.47], [7.811, 0.424, 4.689], [0.19, 8.424, 6.96], [6.011, 2.879, 1.84], [10.521, 1.346, 7.119], [6.363, 4.129, 7.68], [3.257, 3.819, 2.839], [2.25, 6.3, 6.536], [2.815, 4.638, 10.093], [10.394, 5.937, 8.07], [1.428, 3.655, 7.623], [2.276, 1.776, 2.831], [2.287, 1.414, 5.7], [9.109, 9.102, 9.327], [8.858, 0.353, 1.896], [10.325, 1.918, 4.192], [0.463, 6.692, 2.142], [7.407, 10.4, 8.48], [5.118, 9.656, 1.759], [7.078, 7.445, 2.305], [5.15, 5.266, 3.322], [3.845, 4.046, 5.806], [5.074, 2.612, 9.721], [0.368, 8.961, 4.114], [8.825, 5.853, 5.519], [10.468, 1.549, 10.168], [7.48, 6.755, 8.089], [8.651, 4.187, 3.139], [6.085, 9.839, 3.857], [7.401, 7.633, 5.299]]}}, "structure_relaxed_by_dft": {"cubic_cell_side_angstrom": 10.746, "positions_angstrom": {"H": [[2.207, 6.767, 5.191], [8.19, 8.826, 5.723], [6.415, 5.572, 0.594], [5.989, 1.665, 2.81], [9.939, 10.008, 1.752], [9.869, 6.989, 2.174], [9.886, 8.016, 4.269], [3.601, 9.193, 6.279], [10.201, 3.353, 3.315], [6.286, 5.509, 4.456], [4.823, 6.794, 2.805], [1.888, 4.177, 0.377], [6.619, 6.07, 2.408], [4.677, 6.889, 5.157], [1.432, 10.537, 1.808], [4.219, 0.827, 6.747], [4.485, 1.974, 5.043], [8.655, 10.515, 5.608], [0.055, 10.156, 3.619], [5.144, 10.2, 6.703], [9.578, 8.417, 6.468], [7.326, 9.582, 7.154], [9.359, 9.326, 0.042], [1.468, 1.937, 1.485], [8.436, 6.023, 0.81], [10.374, 10.697, 6.72], [2.672, 4.716, 1.851], [5.126, 9.926, 4.962], [0.915, 5.467, 3.12], [10.436, 4.64, 1.107], [3.284, 0.797, 2.689], [5.051, 0.077, 1.004], [3.569, 7.76, 4.319], [10.323, 5.869, 5.213], [7.582, 10.6, 1.671], [2.876, 9.815, 4.056], [2.88, 6.331, 2.171], [0.437, 2.849, 10.461]], "N": [[3.668, 2.382, 5.499], [1.2, 0.53, 9.877], [6.964, 1.723, 5.662], [3.647, 6.903, 7.407], [1.355, 8.059, 2.901], [5.201, 4.705, 6.512], [5.806, 9.791, 9.32], [1.272, 1.977, 6.854], [7.93, 3.565, 7.353], [6.518, 7.258, 6.761], [1.193, 8.543, 0.163], [8.807, 3.892, 10.038], [8.994, 1.037, 3.434], [6.581, 5.382, 8.769], [0.832, 6.888, 7.35], [9.279, 1.437, 0.516], [7.767, 7.823, 9.394], [8.911, 6.173, 7.356], [7.895, 3.427, 2.053], [2.458, 6.202, 9.798], [10.663, 9.123, 8.59], [1.09, 9.073, 5.698], [8.234, 4.357, 4.782], [10.668, 4.254, 7.889], [4.942, 0.3, 7.24], [4.479, 4.215, 10.144], [2.339, 3.161, 8.917], [9.781, 1.784, 8.525], [9.681, 2.222, 5.689], [3.789, 4.879, 4.169], [6.722, 8.123, 3.843], [5.125, 4.035, 2.309], [3.554, 8.868, 1.863], [5.708, 2.623, 8.274], [1.224, 1.674, 4.091], [6.333, 8.488, 1.141], [4.069, 1.27, 10.081], [3.017, 9.142, 9.062], [6.482, 2.419, 0.279], [4.987, 7.174, 9.893], [10.422, 6.251, 9.828], [2.329, 4.591, 6.507]], "Si": [[9.482, 5.254, 0.126], [3.233, 7.531, 2.929], [5.579, 5.558, 10.147], [8.166, 2.782, 0.44], [1.089, 6.802, 10.694], [9.244, 3.422, 8.448], [8.157, 2.996, 5.786], [3.516, 7.417, 9.051], [6.227, 8.35, 10.173], [6.423, 1.361, 7.334], [1.884, 9.171, 1.588], [2.585, 9.91, 5.505], [1.345, 9.579, 9.538], [2.599, 1.426, 9.109], [4.213, 10.546, 8.933], [5.042, 6.473, 6.498], [7.8, 0.475, 4.645], [0.17, 8.444, 7.016], [6.259, 2.856, 1.962], [10.425, 1.369, 6.991], [6.295, 4.108, 7.702], [3.447, 3.909, 2.78], [2.229, 6.317, 6.572], [2.785, 4.458, 9.998], [10.426, 5.919, 8.134], [1.45, 3.549, 7.529], [2.291, 1.9, 2.714], [2.207, 1.449, 5.542], [9.041, 9.112, 9.372], [8.956, 0.354, 1.826], [10.272, 2.028, 4.091], [0.552, 6.56, 2.198], [7.295, 10.33, 8.454], [5.134, 9.589, 1.783], [7.413, 7.589, 2.265], [5.343, 5.442, 3.346], [3.789, 4.103, 5.687], [5.167, 2.567, 9.92], [0.352, 8.837, 4.15], [8.886, 5.843, 5.57], [10.578, 1.573, 10.09], [7.47, 6.709, 8.114], [8.719, 4.574, 3.085], [6.122, 9.765, 3.864], [7.475, 7.637, 5.309]]}}, "run_times": ["melt and quenches on learned NEPs in LAMMPS, and an anneal on PET-MAD-S 1.6, 6 runs (125 to 128 atoms): 4,061 to 9,654 s each on 4 vCPUs (AMD EPYC, Intel Xeon).", "r²SCAN+rVV10 relaxation in VASP, 6 runs (125 to 128 atoms): 672 to 2,228 s each on 16 vCPUs (AMD EPYC, Intel Xeon).", "r²SCAN response to a field in VASP, 4 runs (125 to 128 atoms): 443 to 1,374 s each on 16 vCPUs (AMD EPYC, Intel Xeon).", "r²SCAN+rVV10 force constants in VASP, 4 runs (125 to 128 atoms): 523 to 837 s each on 16 vCPUs (AMD EPYC, Intel Xeon).", "r²SCAN+rVV10 elastic constants in VASP, 6 runs (125 to 128 atoms): 887 to 1,952 s each on 16 vCPUs (AMD EPYC, Intel Xeon).", "HSE06 levels in VASP, 4 runs (125 to 128 atoms): 99 to 125 s each on 16 vCPUs (AMD EPYC, Intel Xeon).", "r²SCAN optical spectrum in VASP, 4 runs (125 to 128 atoms): 357 to 787 s each on 16 vCPUs (AMD EPYC, Intel Xeon)."]}